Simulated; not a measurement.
{"formula": "CuP10", "space_group": "P-1", "property": "point defect", "of": {"defect": "S on P's site", "site": ["P", "2i", 0.2504, 0.9054, 0.5453]}, "method": {"name": "r²SCAN+rVV10 supercell at one k-point, searched from several starting structures in PBEsol, corrected for its size, and set against HSE06's band edges", "program": "VASP 6.6.1, with our DFT code for the band edges and the permittivity, and pydefect 0.10.1 for the correction"}, "notes": ["The remaining notes are on the crystal's structure and ground state.", "The gap in r²SCAN+rVV10 is typically 20 to 30% too narrow, by our tests."], "caution": "Some of these results are doubtful; see the notes after them.", "structure": {"cell": {"a": 7.114, "b": 11.495, "c": 11.83, "alpha": 68.08, "beta": 83.5, "gamma": 84.02}, "sites": [["Cu", "2i", 0.2294, 0.1176, 0.468], ["Cu", "2i", 0.2262, 0.823, 0.7524], ["P", "2i", 0.0542, 0.3203, 0.9201], ["P", "2i", 0.0547, 0.5482, 0.6916], ["P", "2i", 0.0619, 0.8305, 0.462], ["P", "2i", 0.0672, 0.1018, 0.2005], ["P", "2i", 0.1626, 0.8968, 0.2638], ["P", "2i", 0.1672, 0.6307, 0.5004], ["P", "2i", 0.1725, 0.1276, 0.0086], ["P", "2i", 0.1848, 0.355, 0.7338], ["P", "2i", 0.2258, 0.4393, 0.9776], ["P", "2i", 0.2491, 0.2044, 0.259], ["P", "2i", 0.2504, 0.9054, 0.5453], ["P", "2i", 0.239, 0.6117, 0.795], ["P", "2i", 0.4796, 0.4271, 0.2918], ["P", "2i", 0.4892, 0.6497, 0.0567], ["P", "2i", 0.4766, 0.9063, 0.2677], ["P", "2i", 0.4881, 0.1594, 0.5327], ["P", "2i", 0.4794, 0.6381, 0.5127], ["P", "2i", 0.4849, 0.1471, 0.0131], ["P", "2i", 0.4925, 0.8862, 0.7923], ["P", "2i", 0.5002, 0.6278, 0.2487]], "relaxed_in": "r²SCAN+rVV10", "starting_structure": "a calculated one from the Materials Project"}, "values": {"host_band_gap_eV": 1.67, "stable_charges": [1, 0, -1], "transition_levels": [{"charges": "+1/0", "above_valence_band_eV": 1.2, "below_conduction_band_eV": 0.47}, {"charges": "0/-1", "above_valence_band_eV": 1.39, "below_conduction_band_eV": 0.28}], "formation_energy_with_fermi_level_at_valence_band_top_eV": {"+1": 0.01, "0": 1.21, "-1": 2.6}, "formation_energy_with_fermi_level_in_mid_gap_eV": 0.84, "growth_for_these_energies": {"favours_the_defect": "most", "chemical_potentials_from_elements_at_0_K_eV": {"S": -0.35, "P": -0.01}, "in_equilibrium_with": ["solid Cu₂P₇ from the Materials Project", "solid PS (structure by analogy)"]}, "unpaired_electrons": {"+1": 0, "0": 1, "-1": 0}, "capture_of_a_carrier": {"charge_before": 0, "captures": "hole", "zero_phonon_line_eV": 1.2, "relaxation_energy_eV": 0.55, "mean_phonon_energy_meV": 23, "huang_rhys_factor": 24.0, "classical_barrier_to_nonradiative_capture_eV": 0.19, "emission_peak_if_radiative_eV": 0.65, "emission_width_at_300_K_eV": 0.41}}, "ground_state": {"method": "r²SCAN+rVV10", "program": "our DFT code", "energy_above_hull_meV_per_atom": 0, "magnetic_order": "none"}, "notes_on_the_results": {"notes": ["Charges from +1 to −1 were calculated, in a supercell of 88 atoms whose images lie 12.9 Å apart. There, at one mean-value k-point, away from Γ, VASP relaxed 13 defect structures with PBEsol, and then, with r²SCAN+rVV10, the best at each charge that the defect held. A relaxation stops, often at its first step in the second functional, once it is predicted to gain under 4 meV more in the first or 8 meV in the second, and that gain is counted. One that runs out of steps may have up to 50 meV left. The size correction (after Kumagai and Oba) uses a static permittivity of 7.8 to 12.4 by axis. Of three sites it is on the one that is lowest at a charge of +1, by 0.34 and 0.41 eV in PBEsol. Its other charges were started only there, and on another site its levels may differ. Of the 20 sites that P has, only three were calculated.", "Aligned by the mean electrostatic potential, HSE06's valence-band top lies 0.31 eV below r²SCAN+rVV10's, and its conduction-band bottom 0.20 eV above r²SCAN+rVV10's, whose gap is 1.15 eV with the supercell's settings. Unless it is said below, a deep level stays put while those edges move, so its depth changes by that edge's shift.", "At a charge of +1, it has 2 P at 2.16 Å and 2 Cu at 2.34 Å, where P had 2 P at 2.17 Å and 2 Cu at 2.26 Å. At a charge of 0, with one unpaired electron and 66% of the atoms' spin on one P and one S, it has 1 P at 2.10 Å and 2 Cu at 2.30 to 2.33 Å, where P had 2 P at 2.17 Å and 2 Cu at 2.26 Å (of which 1 P is now 2.66 Å away). At a charge of −1, it has 1 P at 2.07 Å and 2 Cu at 2.28 Å, where P had 2 P at 2.17 Å and 2 Cu at 2.26 Å (of which 1 P is now 3.12 Å away), and one P atom has moved 0.8 Å away from the defect's site.", "At a charge of 0 the defect can capture a hole from the valence-band top, which frees 1.20 eV. The atoms then move, by 2.7 amu^½ Å in mass-weighted distance, and give 0.55 eV to phonons, so the emission peaks at 0.65 eV. By the forces that set off that motion, the phonons' mean energy is 23 meV, and so the Huang–Rhys factor is 24. That makes the band 0.26 eV wide at half its height in the cold, and 0.41 eV at 300 K. The two states' parabolas cross 0.19 eV up, which is the classical barrier to capture without light. Any error in HSE06's gap passes into these energies. Stiff modes rule the phonons' mean energy, so the Huang–Rhys factor is a lower bound. In our tests in GaN, this method's emission peaks were 0.15 to 0.9 eV too low.", "The charge 0 is stable by only 0.10 eV, which is within this method's error, so it may not be stable at all. Only the nearest neighbours are listed, so longer bonds may be left out."], "on_the_method": {"known_error": "Twenty donors' levels were 0.15 eV from measured ones on average, but the seven deeper than 0.1 eV were 0.4 off and the worst 1.4; formation energies were 0.5 eV off for Schottky and Frenkel pairs, nearly all in halides, and a like calculation of neutral oxygen vacancies was 0.8 eV off."}}, "run_times": {"this_property": ["Our DFT code, r²SCAN single point, 2 runs (44 atoms): 15 s (12 k-points) and 27 s (54 k-points) on 16 vCPUs (AMD EPYC).", "Our DFT code, r²SCAN single point with band energies, 3 runs (44 atoms, 12 k-points): from 28 s (bands at 45 k-points) to 51 s (bands at 84 k-points) on 16 vCPUs (AMD EPYC), summing to 1.9 min.", "Our DFT code, HSE06 single point with band energies (44 atoms, 8 k-points, bands at 5 k-points): 7.0 min on 32 vCPUs (AMD EPYC).", "Our DFT code, r²SCAN single point with band energies (44 atoms, 24 k-points, bands at 4 k-points): 15 s on 16 vCPUs (AMD EPYC).", "Our DFT code, r²SCAN DFPT Γ-point phonons, permittivity and Born charges with their ground state (44 atoms, 36 k-points, further k-points of its own for the field's response): 10 min on 16 vCPUs (AMD EPYC).", "pydefect, finite-size charge corrections, 14 runs: 2 to 3 s each on 4 vCPUs (AMD EPYC), summing to 31 s.", "Its runs, timed or not, include those on the perfect crystal, and any on an element, but not those behind its hull of competing phases."]}}